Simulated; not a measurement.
{"formula": "Ag6TiCl12", "space_group": "R-3", "property": "Bader charges", "method": {"name": "r²SCAN+rVV10, with Bader's analysis of the density", "program": "our DFT code", "known_error": "In our tests on over 100 crystals, our DFT code's and VASP's mean charges of an element differed by 0.01 e in the median, and by about 0.3 e at most, in perchlorates, where our DFT code's match a calculation with all the electrons."}, "notes": ["Sites are numbered by element in the order of the structure's list, and are given only where an element's atoms differ by 0.05 e or more.", "A Bader charge is not an oxidation state: in a salt it's usually smaller, and in an alloy it also counts how the atoms share the space.", "Our own script averages the atoms' charges, and gives any maximum of the density on a bond between two like atoms of a non-metal or metalloid to those atoms.", "Electrons between the atoms, as in an electride, count as an atom's unless the density has a maximum there."], "caution": "The crystal's structure or ground state is in some doubt; see the notes after the results.", "values": {"mean_charges_e": {"Ag": 0.73, "Ti": 2.08, "Cl": -0.54}, "charges_of_unlike_sites_e": {"Cl1": -0.5, "Cl2": -0.57}, "mean_basin_volumes_Å3": {"Ag": 18.9, "Ti": 8.3, "Cl": 26.0}}, "structure": {"cell": {"a": 11.309, "c": 11.76}, "sites": [["Ag", "18f", 0.0151, 0.2563, 0.6344], ["Ti", "3a", 0, 0, 0], ["Cl", "18f", 0.006, 0.1933, 0.3795], ["Cl", "18f", -0.0061, 0.8284, 0.1169]], "relaxed_in": "r²SCAN+rVV10", "starting_structure": "a calculated one from the Alexandria database"}, "ground_state": {"method": "r²SCAN+rVV10", "program": "our DFT code", "energy_above_hull_meV_per_atom": 28, "magnetic_order": "none"}, "notes_on_the_results": {"notes": ["The remaining notes are on the crystal's structure and ground state.", "The ground state's Fermi level lies about 0.2 eV below a gap of about 1.1 eV, with 2 holes between them for every 19 atoms.", "By the formula's charges, there are holes on its Ag or its anions, which r²SCAN+rVV10 may spread too far. So the real crystal may have moments or a gap, as most other salts with such holes do in our calculations."]}, "run_times": {"this_property": ["Our DFT code, r²SCAN+rVV10 single point with Bader charges (19 atoms, 250 k-points): 24 s on 16 vCPUs (AMD EPYC)."]}}